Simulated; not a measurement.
{"formula": "TiRhSb", "space_group": "F-43m", "property": "second-order optical susceptibility", "method": {"name": "r²SCAN perturbation theory to third order, for the electrons at low frequency with the ions held", "program": "The DFT code, with our own scripts for the figures over directions", "known_error": "In our tests on CdTe, ZnGeP₂, GaAs and ZnO, whose gaps in r²SCAN are under 1.5 eV, the largest entries were 1.2, 1.2, 1.35 and 3.2 times those measured with infrared light (ZnO's by Zu et al., arXiv:2304.14532), and a smaller entry was far rougher."}, "notes": ["The response has local fields but no excitons, and keeps r²SCAN's own gap, which is about 0.9 eV on its k-mesh, though a mesh can miss the band edges.", "d is half of χ⁽²⁾, in Voigt's notation with x, y and z along a, b and c. Symmetry, and Kleinman's at low frequency, gives the entries that aren't listed, and all change sign in the inverted crystal.", "A powder's d is Kurtz and Perry's root mean square over orientations, which ignores phase matching. The largest d is a size, without its sign.", "A direction in square brackets is a lattice vector's.", "The values leave out spin–orbit coupling."], "caution": "The crystal's structure or ground state is in some doubt; see the notes after the results.", "values": {"powder_d_pm_per_V": 11.1, "largest_d_with_pump_and_harmonic_polarised_alike_pm_per_V": 15.1, "light_polarised_for_that_d": "along [111]", "d_pm_per_V": {"d14": 13.1}, "refractive_index": 4.157, "miller_ratio_pm_per_V": 0.003}, "structure": {"cell": {"a": 6.105}, "sites": [["Ti", "4a", 0, 0, 0], ["Rh", "4c", 0.25, 0.25, 0.25], ["Sb", "4b", 0.5, 0.5, 0.5]], "relaxed_in": "r²SCAN", "starting_structure": "a calculated one from the Materials Cloud three-dimensional crystals database, as copied in the data set Massive Atomic Diversity"}, "ground_state": {"method": "r²SCAN", "program": "dft", "energy_above_hull_meV_per_atom": 0, "magnetic_order": "none"}, "notes_on_the_results": {"notes": ["Miller's ratio is the powder's d over the cube of the mean linear susceptibility. The run bounds its own numerical error at 0.10 pm/V in an entry of d.", "The remaining notes are on the crystal's structure and ground state.", "Without spin–orbit coupling, a narrow gap in r²SCAN of a compound of Sb, Te, Hg or Tl can be too wide as well as too narrow."]}, "run_times": {"this_property": ["r²SCAN DFPT Raman tensors and χ⁽²⁾ with their ground state (3 atoms, 6×6×6 k-mesh, 6×6×6 k-mesh for the density and further k-points of its own for the field's response): 13 s on 16 vCPUs (AMD EPYC)."]}}